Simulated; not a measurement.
{"formula": "KLi2BiCl6", "space_group": "R-3", "property": "refractive index and optical absorption", "method": {"name": "r²SCAN with spin–orbit coupling, by independent particles, with the shift that would give HSE06's gap without the coupling, and without excitons, local fields or phonons", "program": "dft", "known_error": "In our tests it missed 15 measured gaps of compounds of Tl, Pb or Bi by 0.4 eV on average, mostly too low, and eight refractive indices were 4% too high."}, "notes": ["Each transition is smeared by 0.1 eV, which limits how well an onset is placed.", "The remaining notes are on the crystal's structure and ground state.", "Without spin–orbit coupling, the gap in r²SCAN+rVV10 of a compound of Pb, Bi or Po can be far wider than the real one, as it is in PbTe and Bi₂Te₃.", "With spin–orbit coupling a gap in r²SCAN+rVV10 is usually too narrow, so it needn't be nearer the real one than the gap without."], "structure": {"cell": {"a": 6.572, "c": 22.239}, "sites": [["K", "3a", 0, 0, 0], ["Li", "6c", 0, 0, 0.1719], ["Bi", "3b", 0, 0, 0.5], ["Cl", "18f", -0.0007, 0.348, 0.5654]], "relaxed_in": "r²SCAN+rVV10", "starting_structure": "a calculated one from the Alexandria database"}, "values": {"refractive_index_at_long_wavelengths": 1.81, "electronic_permittivity": 3.27, "refractive_index_at_589_nm": 1.87, "refractive_index_at_589_nm_by_polarisation": {"across c": 1.9, "along c": 1.83}, "birefringence_at_long_wavelengths": 0.056, "birefringence_at_589_nm": 0.064, "abbe_number": 16, "onset_of_direct_absorption_at_1_per_μm_eV": 3.91, "onset_above_band_gap_eV": 0.03, "onset_of_direct_absorption_at_10_per_μm_eV": 3.91, "direct_absorption_at_589_nm_per_μm": 0, "efficiency_of_an_ideal_solar_cell_0.5_μm_thick_by_direct_absorption_percent": 0.1}, "ground_state": {"method": "r²SCAN+rVV10", "program": "dft", "energy_above_hull_meV_per_atom": 33, "magnetic_order": "none"}, "notes_on_the_results": {"notes": ["Every transition is moved up by 0.51 eV, which without the coupling would make the least direct gap 4.84 eV, as in HSE06. The coupling narrows r²SCAN's least direct gap by 0.93 eV, to 3.40 eV, which the shift makes 3.91 eV. It narrows r²SCAN's band gap by 0.92 eV, and the same change turns the 4.80 eV in HSE06 into 3.88 eV.", "All polarisations reach 1 per μm together, at 3.91 eV.", "Up to 11 eV, the mean ε₂, smoothed by 0.1 eV, has peaks of 3.7 at 4.1 eV, 4.1 at 6.0 eV and 3.5 at 7.1 eV.", "Without the coupling, by the same functional and shift, absorption would reach 1 per μm at 4.84 eV, which is 0.04 eV above its band gap of 4.80 eV; the spread between polarisations would be 0.35 eV; the index at 589 nm would be 1.83; the Abbe number would be 23.7; a film's efficiency would be 0.0%."]}, "run_times": {"this_property": ["r²SCAN single point, 2 runs (10 atoms): 4 s (36 k-points) and 20 s (196 k-points) on 4 vCPUs.", "r²SCAN single point with band energies, 2 runs (10 atoms, 36 k-points): 10 s (bands at 26 k-points) and 15 s (bands at 37 k-points) on 4 vCPUs (Intel Xeon).", "HSE06 single point with band energies (10 atoms, 25 k-points, bands at 5 k-points): 23 s on 16 vCPUs (Intel Xeon).", "r²SCAN+SOC single point with band energies (10 atoms, 36 k-points, with a search for the band edges over many further k-points): 5 s on 16 vCPUs (AMD EPYC).", "r²SCAN+SOC single point with independent-particle optics (10 atoms, 81 k-points, 2,187-point k-mesh for the optics, 172 bands): 8.7 min on 16 vCPUs (Intel Xeon).", "r²SCAN single point with independent-particle optics (10 atoms, 81 k-points, 2,187-point k-mesh for the optics, 86 bands): 88 s on 16 vCPUs (Intel Xeon).", "r²SCAN single point with independent-particle optics (10 atoms, 81 k-points, 86 bands, k·p interpolation between the k-points): 42 s on 4 vCPUs (Intel Xeon).", "Together these used 2.9 vCPU-hours."]}}